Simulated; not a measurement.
{"formula": "NiRhCuSn", "space_group": "F-43m", "property": "relaxed structure and formation energy", "method": {"name": "r²SCAN", "program": "dft", "known_error": "On magnetic metals in our tests, it missed measured formation enthalpies by 0.08 eV per atom and volumes by 2% on average. Its competing phases and elements may have used any of our builds. Put on one zero, their energies agreed within 0.13 meV per atom in nine of ten, but about one magnetic run in fifty ended in another state."}, "notes": ["A learned potential took the relaxation's first steps, and DFT finished it. No distortion of lower symmetry was looked for, except any that an order of spins or orbitals brings, so the crystal may be unstable against one.", "The values with spin–orbit coupling rest on a further run, with no atom moved and the spins started along c. All the others leave it out.", "The hull is built from a list of measured and predicted phases of these elements, in the same method. Most of those were relaxed by a learned potential and then loosely by DFT, which in a few left the potential's cell as it was.", "In our tests the cohesive energies of 22 transition metals missed by 0.4 eV per atom on average, and a compound carries its elements' errors in proportion.", "The states at the Fermi level are averaged over about 0.1 eV.", "Our list of phases has no other structure of this formula, so none was compared.", "r²SCAN puts grey tin, the reference for Sn, about 0.1 eV per atom too far below white tin, the metal (against the real difference in Mehl et al., arXiv:2010.07168). So a metal's formation energy can be about 0.1 eV too high for each Sn atom, as our fit to measured intermetallics also finds, with a wide scatter. That changes its energy above the hull only where elemental Sn is a competing phase."], "caution": "Some of these results are doubtful; see the notes after them.", "structure": {"cell": {"a": 6.056}, "sites": [["Ni", "4a", 0, 0, 0], ["Rh", "4b", 0.5, 0.5, 0.5], ["Cu", "4c", 0.25, 0.25, 0.25], ["Sn", "4d", 0.75, 0.75, 0.75]], "relaxed_in": "r²SCAN", "before_relaxation": {"source": "a calculated one from the Alexandria database", "space_group": "F-43m", "cell": {"a": 6.131}, "sites": [["Ni", "4a", 0, 0, 0], ["Rh", "4b", 0.5, 0.5, 0.5], ["Cu", "4c", 0.25, 0.25, 0.25], ["Sn", "4d", 0.75, 0.75, 0.75]]}}, "values": {"formation_energy_eV_per_atom": -0.199, "energy_above_hull_meV_per_atom": 52, "cohesive_energy_eV_per_atom": 4.51, "band_gap_eV": 0.0, "states_at_fermi_level_per_eV_per_atom": 0.6, "unenhanced_sommerfeld_coefficient_mJ_per_K2_per_mol_of_atoms": 1.43, "density_g_per_cm3": 10.28, "volume_Å3_per_atom": 13.88, "magnetic_order": "ferromagnetic", "kind_of_order_is_decided_in_this_method": false, "net_moment_μB_per_formula_unit": 0.18, "formation_energy_with_spin_orbit_eV_per_atom": -0.197, "band_gap_with_spin_orbit_eV": 0.0, "dimensions_of_bonding": 3, "is_polar": false, "nearest_neighbours_Å": {"Ni–Sn": 2.62, "Rh–Cu": 2.62}, "neighbours": {"Ni": "4 Sn at 2.62 Å, 4 Cu at 2.62 Å and 6 Rh at 3.03 Å", "Rh": "4 Cu at 2.62 Å, 4 Sn at 2.62 Å and 6 Ni at 3.03 Å", "Cu": "4 Rh at 2.62 Å, 4 Ni at 2.62 Å and 6 Sn at 3.03 Å", "Sn": "4 Ni at 2.62 Å, 4 Rh at 2.62 Å and 6 Cu at 3.03 Å"}, "lowest_mixture_of_other_formulas": [{"formula": "Rh2CuSn", "space_group": "Fm-3m", "share_of_atoms": 0.5, "formation_energy_eV_per_atom": -0.368, "structure_is_from": "the Materials Project"}, {"formula": "Ni3Sn2", "space_group": "Pnma", "share_of_atoms": 0.312, "formation_energy_eV_per_atom": -0.215, "structure_is_from": "the Materials Project"}, {"formula": "Cu", "share_of_atoms": 0.125}, {"formula": "Ni", "share_of_atoms": 0.062}], "energy_above_that_mixture_meV_per_atom": 52}, "notes_on_the_results": {"notes": ["The formation energy is relative to ferromagnetic fcc Ni, fcc Rh, fcc Cu and grey Sn.", "The magnetic order is undecided, since the lowest states are too close to rank with confidence. DFT often gives a metal weak moments that the real one lacks, so this one's may not be real.", "Its states at the Fermi level have no value with spin–orbit coupling, since the ground state and the further runs with it and without it don't all have the same net moment, which may or may not be the coupling's doing."]}, "run_times": {"relaxation_and_ground_state": ["The learned potential PET-OMat, first guess at the structure, which DFT may not use (4 atoms): 12 s on 4 vCPUs (AMD EPYC).", "r²SCAN single point, 5 runs: from 5 s (4 atoms, 8×8×8 k-mesh, light settings) to 30 s (8 atoms, 256 k-points, spin-polarised, light settings) on 4 vCPUs (AMD EPYC), summing to 70 s.", "r²SCAN relaxation, 2 runs (4 atoms): 13 s (9×9×9 k-mesh, spin-polarised, 4 steps) and 20 s (16×16×16 k-mesh, 5 steps) on 4 vCPUs (AMD EPYC).", "r²SCAN relaxation (4 atoms, 16×16×16 k-mesh, spin-polarised, 4 steps): 13 s on 16 vCPUs (AMD EPYC).", "r²SCAN single point with band energies (4 atoms, 16×16×16 k-mesh, bands at 132 k-points, spin-polarised): 30 s on 4 vCPUs (AMD EPYC).", "r²SCAN single point with density of states (4 atoms, 14×14×14 k-mesh, spin-polarised): 24 s on 4 vCPUs (AMD EPYC).", "r²SCAN+SOC single point with density of states (4 atoms, 14×14×14 k-mesh): 38 s on 16 vCPUs (AMD EPYC).", "Together these used 25 vCPU-minutes."]}}